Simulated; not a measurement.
{"formula": "Ag3TeF7", "space_group": "Cmc2_1", "property": "electric field gradients and quadrupole couplings", "method": {"name": "r²SCAN", "program": "dft", "known_error": "In our tests on 74 crystals, 83 quadrupole couplings of various elements lay typically 10% from the measured ones, and within 25% four times in five, though small ones can be far off."}, "notes": ["The gradients are for atoms at rest. Vzz is the tensor's principal value of largest size. A site's number counts its element's sites in the structure's order.", "Spin–orbit coupling is left out, which can move the gradients at and beside Te. In our tests it moved some heavy elements' by next to nothing, and Bi's in Bi₂Se₃ by over half.", "The remaining notes are on the crystal's structure and ground state.", "r²SCAN puts Cu's and Ag's filled d levels too high, so such a compound's gap is typically 1 to 2 eV too narrow, and can close."], "caution": "Some of these results are doubtful; see the notes after them.", "values": {"sites": {"Ag1": {"Vzz_1e21_V_per_m2": -3.87, "asymmetry": 0.06, "Vzz_axis": "at 52° to its shortest bond (to F)"}, "Ag2": {"Vzz_1e21_V_per_m2": -11.4, "asymmetry": 0.06, "Vzz_axis": "towards a neighbouring F"}, "Te": {"Vzz_1e21_V_per_m2": -31.1, "asymmetry": 0.13}, "F1": {"Vzz_1e21_V_per_m2": -2.15, "asymmetry": 0.59}, "F2": {"Vzz_1e21_V_per_m2": 5.4, "asymmetry": 0.97}, "F3": {"Vzz_1e21_V_per_m2": 17.0, "asymmetry": 0.03}, "F4": {"Vzz_1e21_V_per_m2": 11.5, "asymmetry": 0.33}, "F5": {"Vzz_1e21_V_per_m2": 12.4, "asymmetry": 0.39}}}, "structure": {"cell": {"a": 7.532, "b": 10.508, "c": 9.1}, "sites": [["Ag", "4a", 0, 0.0319, 0], ["Ag", "8b", 0.2357, 0.2071, 0.2916], ["Te", "4a", 0, 0.4667, 0.0008], ["F", "4a", 0, 0.0818, 0.2601], ["F", "4a", 0, 0.2303, 0.8741], ["F", "4a", 0, 0.4489, 0.6862], ["F", "8b", 0.1817, 0.3974, 0.4641], ["F", "8b", 0.1952, 0.3739, 0.1042]], "relaxed_in": "r²SCAN", "starting_structure": "a calculated one from the Alexandria database"}, "ground_state": {"method": "r²SCAN", "program": "dft", "energy_above_hull_meV_per_atom": 61, "magnetic_order": "none"}, "notes_on_the_results": {"notes": ["By Löwdin's projections, Ag1's d orbitals hold 9.97 electrons, and dxy + dx²−y² − (dxz + dyz)/2 − dz² is 0.00, with z along the axis of Vzz; Ag2's d orbitals hold 9.92 electrons, and dxy + dx²−y² − (dxz + dyz)/2 − dz² is +0.04, with z along the axis of Vzz. These counts move charge from anions to cations, so they compare only between sites with like neighbours, and to about 0.03 electron. A positive imbalance makes Vzz more positive, but uneven p orbitals, which aren't counted, often outweigh it.", "Where the asymmetry is near 1, Vzz's sign and axis say little."]}, "run_times": {"this_property": ["r²SCAN single point with electric field gradients (22 atoms, 100 k-points): 50 s on 4 vCPUs (AMD EPYC).", "r²SCAN single point (22 atoms, 100 k-points): 71 s on 4 vCPUs (AMD EPYC).", "Together these used 8.1 vCPU-minutes."]}}